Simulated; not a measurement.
{"material": "Pm-3m LaB₆(111) on Pm-3m HfRu(111)", "family": "joints between two conductors", "design": {"substrate": "HfRu", "film": "LaB6", "fit": 1}, "method": "One abrupt interface between two stoichiometric slabs in vacuum, at 0 K, with the film strained to the substrate. Indices are on the axes of each space group's standard setting. Each crystal was relaxed beforehand in r²SCAN+rVV10 in VASP. The learned potential PET-MAD ranked its faces and endings, and with D3 chose the arrangement, and but for magnetic metals and some other magnets set the film's thinning and inner displacements and each slab's far face, which DFT holds as they are. r²SCAN+rVV10 in our DFT code (PAW, 480 eV, dipole correction) relaxed up to 6 Å on each side of the interface, and the same atoms of each slab alone, for up to three pairs of endings. The values are those of the pair with the highest work of separation less the cost of its two cuts, which is the potential's less what the bare slabs gain in DFT.", "check_against_measurements": {"summary": "The works were compared with published values for 30 pairs. The 6 pairs of solid elements, whose values rest on estimated surface energies, were 0.27 J/m² off (root mean square), but the 24 of a metal on a carbide, nitride or boride, mostly measured as liquid drops and then raised by 28% (the median by which the solid metals' calculated surface energies exceed their liquids' measured surface tensions), were 1.3 J/m² too high on average, and their differences hardly beat predicting none (1.15 against 1.26 J/m²). The work functions of 41 faces, nearly all of elements, were 0.31 eV off, and 0.11 eV too low on average. Works between other compounds, and the distance, are unchecked. About a fifth of the library was added after this comparison: most of its magnets, ordered alloys and semimetals, every crystal of over 24 atoms, and those with Pr, Nd or a noble gas.", "properties": {"work of separation": {"bar": "missed, with an error in a change of 1.18 J/m², against a bar of 0.45 and 1.44 for predicting no change", "least_change_taken_as_resolved": "1.45 J/m²"}, "contact potential": {"bar": "missed, with an error in a change of 0.41 eV, against a bar of 0.30 and 0.82 for predicting no change", "least_change_taken_as_resolved": "0.45 eV"}}}, "warnings": ["Nothing tests how far the two crystals would react in time, or whether this interface could be grown. Other faces, endings or oxygen contents can give very different values."], "substrate": {"formula": "HfRu", "space_group": "Pm-3m", "lattice_lengths_A": [3.219, 3.219, 3.219], "face": "(111)", "cells_in_the_ending": 1, "outer_planes_before_relaxing": "Ru, Hf at 0.9 Å, Ru at 1.9 Å, Hf at 2.8 Å", "on_the_relaxed_bare_face": "each element's outermost atom lies at a depth of 0.0 Å for Ru and 0.7 Å for Hf", "bare_work_function_eV": 4.18}, "film": {"formula": "LaB6", "space_group": "Pm-3m", "lattice_lengths_A": [4.148, 4.148, 4.148], "face": "(111)", "cells_in_the_ending": 1, "outer_planes_before_relaxing": "B₃, La at 0.5 Å, B₃ at 1.0 Å, B₃ at 2.4 Å", "on_the_relaxed_bare_face": "each element's outermost atom lies at a depth of 0.0 Å for B and 0.4 Å for La", "note": "The lattice lengths are the unstrained crystal's, and the bare levels the strained film's.", "bare_work_function_eV": 3.76}, "fit": "4 cells of LaB₆(111) on 7 of HfRu(111), with [01-1] along [2-31], in 125.7 Å² and 238 atoms; the film is strained by +2.7% and +2.7% in the plane and −1.6% along its normal", "values": {"work_of_separation_J_per_m2": 2.99, "shortest_distance_across_A": 2.11, "contact_potential_eV": -0.42}, "standard_errors": {}, "definitions": {"work_of_separation_J_per_m2": "The energy to part the interface into two relaxed slabs, with the film still strained.", "shortest_distance_across_A": "The shortest distance between an atom of the substrate and one of the film.", "contact_potential_eV": "The film's work function less the substrate's, on the bare faces that join."}, "search": ["the learned potential PET-MAD, with D3's dispersion, relaxed 32 placings of 2 pairs of endings, and has a work of separation of 3.02 J/m² for this one", "HfRu ends, before relaxing and in one cell of its face, in Ru, Hf at 0.9 Å, Ru at 1.9 Å, Hf at 2.8 Å", "LaB₆ ends, before relaxing and in one cell of its face, in B₃, La at 0.5 Å, B₃ at 1.0 Å, B₃ at 2.4 Å"], "other_endings": ["in the same DFT with HfRu ending in Hf, Ru at 0.9 Å, Hf at 1.9 Å, Ru at 2.8 Å, which ranks 0.81 J/m² behind: contact potential +0.49 eV and work of separation 2.20 J/m², with a bare work function of 3.27 eV for HfRu and B–Hf nearest across (its joined cell's furthest atom, of B, moved 0.55 Å)"], "bonding": "shortest distance across 2.11 Å (B–Ru, the film's atom first); contacts within 1.17 times their covalent radii and 0.7 Å of both atoms' shortest: B–Ru 12.7 per nm² at 2.11–2.68 Å, B–Hf 7.2 per nm² at 2.44–2.82 Å, La–Ru 2.4 per nm² at 2.61–2.64 Å, La–Hf 0.8 per nm² at 3.08 Å", "structure": {"cell_A": [[-2.276, 11.829, 0.0], [-9.106, -7.886, 0.0], [0.0, 0.0, 38.4]], "symbols": "Hf Ru Hf Ru Hf Ru Hf Ru Hf Ru Hf Ru Hf Ru Hf Ru Hf Ru Hf Ru Hf Ru Hf Ru Hf Ru Hf Ru Hf Ru Hf Ru Hf Ru Hf Ru Hf Ru Hf Ru Hf Ru Hf Ru Hf Ru Hf Ru Hf Ru Hf Ru Hf Ru Hf Ru Hf Ru Hf Ru Hf Ru Hf Ru Hf Ru Hf Ru Hf Ru Hf Ru Hf Ru Hf Ru Hf Ru Hf Ru Hf Ru Hf Ru Hf Ru Hf Ru Hf Ru Hf Ru Hf Ru Hf Ru Hf Ru B B B La B B B B B B La B B B B B B La B B B B B B La B B B B B B La B B B B B B La B B B B B B La B B B B B B La B B B B B B La B B B B B B La B B B B B B La B B B B B B La B B B B B B La B B B B B B La B B B B B B La B B B B B B La B B B B B B La B B B B B B La B B B B B B La B B B B B B La B B B", "substrate_atoms": 98, "positions_from_the_learned_potential_A": [[-6.83, -1.32, 7.47], [-4.55, -2.63, 8.39], [-6.83, -3.94, 9.16], [-6.83, -1.32, 10.14], [-4.55, -2.63, 11.07], [-6.83, -3.94, 12.02], [-6.83, -1.31, 12.96], [-4.55, -2.63, 13.89], [-6.83, -3.94, 14.86], [-6.83, -1.3, 15.73], [-4.56, -2.61, 16.7], [-6.83, -3.94, 17.56], [-6.87, -1.24, 18.59], [-4.62, -2.5, 19.29], [-9.1, 2.63, 7.47], [-6.83, 1.31, 8.39], [-9.1, -0.0, 9.16], [-9.11, 2.63, 10.14], [-6.83, 1.31, 11.07], [-9.11, -0.0, 12.02], [-9.11, 2.63, 12.96], [-6.83, 1.31, 13.89], [-9.09, -0.01, 14.84], [-9.08, 2.64, 15.76], [-6.87, 1.33, 16.73], [-9.12, -0.01, 17.57], [-9.1, 2.61, 18.75], [-6.78, 1.48, 19.44], [-4.55, 2.63, 7.47], [-2.27, 1.31, 8.39], [-4.55, -0.0, 9.16], [-4.55, 2.63, 10.14], [-2.28, 1.31, 11.07], [-4.55, -0.0, 12.02], [-4.55, 2.63, 12.96], [-2.28, 1.31, 13.89], [-4.56, 0.0, 14.85], [-4.55, 2.63, 15.76], [-2.27, 1.27, 16.73], [-4.59, 0.01, 17.66], [-4.55, 2.63, 18.47], [-2.44, 1.28, 19.44], [-6.83, 6.57, 7.47], [-4.55, 5.26, 8.39], [-6.83, 3.94, 9.16], [-6.83, 6.57, 10.14], [-4.55, 5.26, 11.07], [-6.83, 3.94, 12.02], [-6.83, 6.57, 12.96], [-4.55, 5.26, 13.89], [-6.82, 3.95, 14.85], [-6.82, 6.57, 15.74], [-4.52, 5.29, 16.73], [-6.8, 3.97, 17.66], [-6.74, 6.58, 18.59], [-4.44, 5.13, 19.44], [-9.1, -5.26, 7.47], [-9.1, 5.26, 8.39], [-11.38, 3.94, 9.16], [-9.11, -5.26, 10.14], [-9.11, 5.26, 11.07], [-11.38, 3.94, 12.02], [-9.11, -5.26, 12.96], [-9.11, 5.26, 13.89], [-9.1, -7.87, 14.84], [-9.12, -5.26, 15.73], [-9.09, 5.26, 16.71], [-11.37, 3.94, 17.57], [-9.15, -5.33, 18.59], [-8.96, 5.26, 19.29], [-2.27, 6.57, 7.47], [-9.1, -2.63, 8.39], [-2.28, 3.94, 9.16], [-2.28, 6.57, 10.14], [-9.11, -2.63, 11.07], [-2.28, 3.94, 12.02], [-2.28, 6.57, 12.96], [-9.11, -2.63, 13.89], [-2.27, 3.93, 14.85], [-2.28, 6.55, 15.76], [-9.12, -2.64, 16.71], [-2.27, 3.91, 17.66], [-2.3, 6.58, 18.75], [-9.18, -2.74, 19.29], [-2.27, -1.32, 7.47], [-2.27, 9.2, 8.39], [-4.55, 7.88, 9.16], [-2.28, -1.32, 10.14], [-2.28, 9.2, 11.07], [-4.55, 7.89, 12.02], [-2.28, -1.31, 12.96], [-2.28, 9.2, 13.89], [-4.57, 7.88, 14.84], [-2.3, -1.3, 15.76], [-2.28, 9.2, 16.58], [-4.56, 7.9, 17.57], [-2.25, -1.29, 18.75], [-2.28, 9.2, 19.07], [-5.47, 2.46, 30.92], [-9.63, 3.89, 30.93], [-8.79, -0.42, 30.93], [-2.28, 9.19, 30.54], [-6.97, 2.17, 30.25], [-8.63, 2.74, 30.26], [-8.3, 1.02, 30.25], [-8.97, 1.78, 28.78], [-7.3, 1.21, 28.78], [-7.63, 2.94, 28.78], [-9.09, -1.32, 28.2], [-10.36, 1.51, 27.83], [-2.95, 9.99, 27.83], [-2.61, 8.23, 27.83], [-3.29, 9.0, 26.39], [-10.7, 0.54, 26.39], [-11.05, 2.3, 26.39], [-7.96, 1.97, 25.92], [-4.66, 8.75, 25.42], [-9.79, -0.52, 25.42], [-10.57, 3.61, 25.42], [-5.56, 2.46, 24.05], [-9.56, 3.85, 23.97], [-8.76, -0.29, 24.03], [-2.27, 9.2, 23.53], [-6.92, 2.22, 23.04], [-8.57, 2.82, 22.99], [-8.26, 1.06, 23.07], [-8.93, 1.81, 21.61], [-7.19, 1.13, 21.68], [-7.53, 2.89, 21.43], [-9.03, -1.09, 21.31], [-10.41, 1.55, 20.91], [-2.96, 9.93, 20.91], [-2.55, 8.25, 20.91], [-8.89, -7.4, 30.92], [-3.94, 1.92, 30.93], [-3.1, -2.39, 30.93], [-5.69, -0.67, 30.54], [-1.28, 0.2, 30.25], [-2.94, 0.77, 30.26], [-2.61, -0.95, 30.25], [-3.27, -0.19, 28.78], [-1.61, -0.76, 28.78], [-1.94, 0.96, 28.78], [-5.68, 8.54, 28.2], [-4.67, -0.46, 27.83], [-6.37, 0.13, 27.83], [-6.03, -1.63, 27.83], [-6.7, -0.86, 26.39], [-5.0, -1.43, 26.39], [-5.36, 0.33, 26.39], [-2.27, 0.0, 25.92], [-8.1, -1.1, 25.45], [-4.07, -2.5, 25.43], [-4.9, 1.66, 25.45], [-9.02, -7.43, 24.03], [-3.89, 1.84, 24.04], [-3.1, -2.31, 23.98], [-5.66, -0.69, 23.46], [-1.34, 0.21, 23.07], [-3.01, 0.79, 23.04], [-2.7, -0.93, 23.0], [-3.28, -0.07, 21.43], [-1.65, -0.75, 21.62], [-1.93, 1.1, 21.68], [-5.52, 8.38, 21.3], [-4.61, -0.48, 20.32], [-6.36, -0.08, 20.78], [-5.95, -1.67, 20.8], [-4.34, -3.46, 30.92], [-8.49, -2.02, 30.93], [-7.65, -6.33, 30.93], [-1.14, 3.28, 30.54], [-5.83, -3.74, 30.25], [-7.49, -3.17, 30.26], [-7.16, -4.9, 30.25], [-7.83, -4.13, 28.78], [-6.16, -4.71, 28.78], [-6.49, -2.98, 28.78], [-10.23, 4.6, 28.2], [-9.23, -4.4, 27.83], [-1.81, 4.07, 27.83], [-1.47, 2.31, 27.83], [-2.15, 3.09, 26.39], [-9.56, -5.37, 26.39], [-9.91, -3.62, 26.39], [-6.83, -3.94, 25.92], [-3.53, 2.81, 25.45], [-8.65, -6.46, 25.45], [-9.44, -2.27, 25.43], [-4.41, -3.51, 24.03], [-8.4, -2.05, 24.03], [-7.67, -6.24, 24.03], [-1.12, 3.33, 23.46], [-5.81, -3.79, 23.14], [-7.46, -3.13, 23.14], [-7.21, -4.89, 23.14], [-7.84, -4.04, 21.7], [-6.24, -4.76, 21.71], [-6.41, -3.01, 21.7], [-10.48, 4.54, 21.3], [-9.23, -4.32, 20.8], [-1.83, 4.14, 20.32], [-1.3, 2.42, 20.78], [-10.03, -1.49, 30.92], [-5.07, 7.84, 30.93], [-4.24, 3.52, 30.93], [-6.83, 5.25, 30.54], [-2.41, 6.11, 30.25], [-4.08, 6.68, 30.26], [-3.74, 4.96, 30.25], [-4.41, 5.73, 28.78], [-2.75, 5.15, 28.78], [-3.08, 6.88, 28.78], [-4.54, 2.63, 28.2], [-5.81, 5.46, 27.83], [-7.51, 6.04, 27.83], [-7.17, 4.28, 27.83], [-7.84, 5.06, 26.39], [-6.14, 4.48, 26.39], [-6.49, 6.24, 26.39], [-3.41, 5.92, 25.92], [-9.24, 4.79, 25.43], [-5.22, 3.42, 25.45], [-6.0, 7.57, 25.45], [-10.1, -1.52, 23.98], [-4.98, 7.74, 24.03], [-4.19, 3.6, 24.05], [-6.86, 5.24, 23.46], [-2.39, 6.02, 23.0], [-4.06, 6.63, 23.07], [-3.72, 4.89, 23.04], [-4.53, 5.67, 21.68], [-2.84, 5.08, 21.43], [-3.07, 6.84, 21.62], [-4.55, 2.63, 21.47], [-5.99, 5.56, 20.78], [-7.57, 6.0, 20.8], [-7.21, 4.24, 20.32]], "relaxed_positions_A": [[-6.83, -1.32, 7.47], [-4.55, -2.63, 8.39], [-6.83, -3.94, 9.16], [-6.83, -1.32, 10.14], [-4.55, -2.63, 11.07], [-6.83, -3.94, 12.02], [-6.83, -1.31, 12.96], [-4.55, -2.63, 13.89], [-6.83, -3.94, 14.86], [-6.83, -1.31, 15.73], [-4.55, -2.61, 16.69], [-6.83, -3.94, 17.55], [-6.87, -1.25, 18.59], [-4.61, -2.47, 19.3], [-9.1, 2.63, 7.47], [-6.83, 1.31, 8.39], [-9.1, -0.0, 9.16], [-9.11, 2.63, 10.14], [-6.83, 1.31, 11.07], [-9.11, -0.0, 12.02], [-9.11, 2.63, 12.96], [-6.83, 1.31, 13.89], [-9.1, -0.01, 14.83], [-9.09, 2.64, 15.74], [-6.87, 1.31, 16.71], [-9.12, -0.01, 17.54], [-9.08, 2.58, 18.73], [-6.73, 1.44, 19.39], [-4.55, 2.63, 7.47], [-2.27, 1.31, 8.39], [-4.55, -0.0, 9.16], [-4.55, 2.63, 10.14], [-2.28, 1.31, 11.07], [-4.55, -0.0, 12.02], [-4.55, 2.63, 12.96], [-2.28, 1.31, 13.89], [-4.56, -0.0, 14.84], [-4.55, 2.63, 15.73], [-2.26, 1.27, 16.71], [-4.56, 0.01, 17.56], [-4.54, 2.63, 18.44], [-2.44, 1.29, 19.41], [-6.83, 6.57, 7.47], [-4.55, 5.26, 8.39], [-6.83, 3.94, 9.16], [-6.83, 6.57, 10.14], [-4.55, 5.26, 11.07], [-6.83, 3.94, 12.02], [-6.83, 6.57, 12.96], [-4.55, 5.26, 13.89], [-6.83, 3.95, 14.84], [-6.82, 6.57, 15.73], [-4.53, 5.29, 16.71], [-6.81, 3.95, 17.57], [-6.75, 6.57, 18.59], [-4.44, 5.11, 19.43], [-9.1, -5.26, 7.47], [-9.1, 5.26, 8.39], [-11.38, 3.94, 9.16], [-9.11, -5.26, 10.14], [-9.11, 5.26, 11.07], [-11.38, 3.94, 12.02], [-9.11, -5.26, 12.96], [-9.11, 5.26, 13.89], [-9.1, -7.88, 14.84], [-9.11, -5.26, 15.73], [-9.09, 5.25, 16.7], [-11.36, 3.94, 17.54], [-9.15, -5.33, 18.59], [-8.95, 5.24, 19.3], [-2.27, 6.57, 7.47], [-9.1, -2.63, 8.39], [-2.28, 3.94, 9.16], [-2.28, 6.57, 10.14], [-9.11, -2.63, 11.07], [-2.28, 3.94, 12.02], [-2.28, 6.57, 12.96], [-9.11, -2.63, 13.89], [-2.28, 3.94, 14.84], [-2.28, 6.55, 15.74], [-9.12, -2.63, 16.69], [-2.28, 3.92, 17.56], [-2.33, 6.58, 18.71], [-9.2, -2.76, 19.29], [-2.27, -1.32, 7.47], [-2.27, 9.2, 8.39], [-4.55, 7.88, 9.16], [-2.28, -1.32, 10.14], [-2.28, 9.2, 11.07], [-4.55, 7.89, 12.02], [-2.28, -1.31, 12.96], [-2.28, 9.2, 13.89], [-4.56, 7.88, 14.84], [-2.29, -1.31, 15.74], [-2.27, 9.2, 16.61], [-4.56, 7.9, 17.54], [-2.24, -1.28, 18.71], [-2.27, 9.19, 19.1], [-5.49, 2.47, 30.98], [-9.64, 3.9, 30.98], [-8.81, -0.41, 30.98], [-2.3, 9.2, 30.59], [-6.99, 2.18, 30.31], [-8.65, 2.75, 30.31], [-8.32, 1.03, 30.31], [-8.98, 1.79, 28.83], [-7.32, 1.22, 28.83], [-7.65, 2.94, 28.83], [-9.11, -1.31, 28.26], [-10.38, 1.52, 27.88], [-2.97, 9.99, 27.88], [-2.63, 8.24, 27.88], [-3.3, 9.01, 26.44], [-10.71, 0.55, 26.44], [-11.07, 2.31, 26.44], [-7.98, 1.98, 25.98], [-4.68, 8.76, 25.5], [-9.81, -0.52, 25.5], [-10.6, 3.63, 25.5], [-5.58, 2.45, 24.11], [-9.58, 3.84, 24.05], [-8.78, -0.31, 24.08], [-2.29, 9.21, 23.59], [-6.94, 2.2, 23.14], [-8.59, 2.81, 23.1], [-8.29, 1.04, 23.15], [-8.96, 1.81, 21.71], [-7.24, 1.14, 21.72], [-7.56, 2.93, 21.58], [-9.09, -1.09, 21.33], [-10.43, 1.57, 20.98], [-2.99, 9.93, 20.97], [-2.57, 8.24, 20.97], [-8.91, -7.39, 30.98], [-3.95, 1.93, 30.98], [-3.12, -2.38, 30.98], [-5.71, -0.66, 30.59], [-1.3, 0.21, 30.31], [-2.96, 0.78, 30.31], [-2.62, -0.94, 30.31], [-3.29, -0.18, 28.83], [-1.63, -0.75, 28.83], [-1.96, 0.97, 28.83], [-5.7, 8.55, 28.26], [-4.69, -0.45, 27.88], [-6.39, 0.14, 27.88], [-6.05, -1.62, 27.88], [-6.72, -0.85, 26.44], [-5.02, -1.42, 26.44], [-5.37, 0.33, 26.44], [-2.29, 0.01, 25.98], [-8.11, -1.1, 25.52], [-4.09, -2.49, 25.51], [-4.91, 1.67, 25.53], [-9.02, -7.43, 24.08], [-3.9, 1.85, 24.11], [-3.11, -2.3, 24.05], [-5.69, -0.67, 23.56], [-1.33, 0.22, 23.14], [-3.01, 0.8, 23.14], [-2.71, -0.94, 23.09], [-3.34, -0.09, 21.57], [-1.66, -0.75, 21.69], [-1.94, 1.08, 21.72], [-5.55, 8.41, 21.33], [-4.68, -0.5, 20.56], [-6.4, -0.06, 20.84], [-6.01, -1.67, 20.83], [-4.35, -3.45, 30.98], [-8.51, -2.01, 30.98], [-7.67, -6.33, 30.98], [-1.16, 3.29, 30.59], [-5.85, -3.74, 30.31], [-7.51, -3.16, 30.31], [-7.18, -4.89, 30.31], [-7.85, -4.12, 28.83], [-6.18, -4.7, 28.83], [-6.51, -2.97, 28.83], [-10.25, 4.61, 28.26], [-9.25, -4.39, 27.88], [-1.83, 4.08, 27.88], [-1.49, 2.32, 27.88], [-2.17, 3.1, 26.44], [-9.58, -5.36, 26.44], [-9.93, -3.61, 26.44], [-6.84, -3.93, 25.98], [-3.55, 2.83, 25.53], [-8.66, -6.45, 25.52], [-9.46, -2.27, 25.51], [-4.44, -3.49, 24.09], [-8.43, -2.07, 24.09], [-7.67, -6.24, 24.09], [-1.14, 3.32, 23.55], [-5.83, -3.77, 23.2], [-7.49, -3.14, 23.2], [-7.21, -4.9, 23.19], [-7.85, -4.07, 21.75], [-6.22, -4.74, 21.74], [-6.46, -3.0, 21.75], [-10.45, 4.53, 21.34], [-9.23, -4.34, 20.82], [-1.8, 4.13, 20.55], [-1.33, 2.4, 20.83], [-10.05, -1.48, 30.98], [-5.09, 7.85, 30.98], [-4.26, 3.53, 30.98], [-6.85, 5.26, 30.59], [-2.43, 6.12, 30.31], [-4.1, 6.69, 30.31], [-3.76, 4.97, 30.31], [-4.43, 5.74, 28.83], [-2.77, 5.16, 28.83], [-3.1, 6.89, 28.83], [-4.56, 2.64, 28.26], [-5.83, 5.47, 27.88], [-7.52, 6.05, 27.88], [-7.18, 4.29, 27.88], [-7.86, 5.07, 26.44], [-6.16, 4.49, 26.44], [-6.51, 6.25, 26.44], [-3.43, 5.92, 25.98], [-9.25, 4.8, 25.51], [-5.24, 3.42, 25.53], [-6.03, 7.58, 25.51], [-10.13, -1.52, 24.05], [-5.01, 7.76, 24.08], [-4.22, 3.61, 24.11], [-6.87, 5.26, 23.55], [-2.41, 6.04, 23.09], [-4.09, 6.66, 23.14], [-3.76, 4.9, 23.14], [-4.53, 5.69, 21.72], [-2.82, 5.08, 21.57], [-3.1, 6.85, 21.7], [-4.57, 2.64, 21.51], [-5.98, 5.55, 20.84], [-7.57, 6.04, 20.82], [-7.25, 4.3, 20.57]], "largest_force_eV_per_A": 0.064}, "run_times": ["structure search with the learned potential PET-MAD and D3 (238 atoms): 458 s on 16 vCPUs (AMD EPYC).", "r²SCAN+rVV10 relaxation of a slab in our DFT code, 5 runs (98 to 238 atoms): 96 to 1,593 s each on 16 vCPUs (AMD EPYC, Intel Xeon).", "r²SCAN+rVV10 single point of a slab in our DFT code, 2 runs (238 atoms): 534 to 571 s each on 60 vCPUs (Intel Xeon).", "r²SCAN+rVV10 single point of a slab in our DFT code, 3 runs (98 to 140 atoms): 98 to 605 s each on 16 vCPUs (Intel Xeon)."]}